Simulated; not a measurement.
{"formula": "Ag2F", "space_group": "P-3m1", "property": "surface energy and work function", "of": {"face": "(1 0 -1 0)", "termination": "half a plane of F, with Ag at 0.87 Å beneath it as cut"}, "method": {"name": "r²SCAN on a slab", "program": "dft", "known_error": "In our r²SCAN tests, work functions were 0.2 eV too low on average and up to 0.7 (37 faces of 16 crystals), and five elements' mean surface energies within 21% of measurement; compounds' are untested."}, "notes": ["The surface stress is rough: in our test on one face of a metal, it went from 0.8 to 1.9 N/m with the mesh and the thickness.", "The cut leaves half of one plane on each side, and a face that ends in a whole plane can have very different values.", "The cut breaks 29.2 Ag–Ag (2.81 to 2.99 Å) and 17.5 Ag–F (2.46 Å) bonds per nm², for the two new faces together.", "The slab is bare and stoichiometric. A learned potential (PET-OMat) chose its cut and starting positions, from which r²SCAN relaxed it. A reconstruction may have been missed, and no other thickness was tried."], "structure": {"cell": {"a": 2.995, "c": 5.723}, "sites": [["Ag", "2d", "1/3", "2/3", 0.3068], ["F", "1a", 0, 0, 0]], "relaxed_in": "r²SCAN", "starting_structure": "a measured one from the Crystallography Open Database", "slab": {"atoms": 36, "thickness_A": 15.6, "surface_cell": {"a": 5.72, "b": 5.99, "gamma": 90.0}}}, "values": {"surface_energy_J_per_m2": 0.74, "work_function_eV": 5.02, "tensile_surface_stress_averaged_over_directions_N_per_m": 0.8, "outer_atoms_move_out_from_slab_middle_A": {"F": -0.25}}, "ground_state": {"method": "r²SCAN", "program": "dft", "energy_above_hull_meV_per_atom": 0, "magnetic_order": "none"}, "notes_on_the_results": {"notes": ["Another cut of this face gives 0.77 J/m²."]}, "run_times": {"this_property": ["The learned potential PET-OMat, first guess at the structure, which DFT may not use (3 atoms): 15 s on 4 vCPUs (Intel Xeon).", "The learned potential PET-OMat, screening and relaxations of candidate slabs, 3 runs (at most 112 atoms): from 23 s (1 face) to 2.2 min (13 faces) on 16 vCPUs (Intel Xeon), summing to 3.1 min.", "r²SCAN relaxation in a fixed cell, 4 runs (cell with vacuum): from 21 s (18 atoms, 91 k-points, 5 steps) to 52 s (36 atoms, 49 k-points, 4 steps) on 16 vCPUs (AMD EPYC), summing to 2.2 min.", "r²SCAN single point, 6 runs: from 17 s (6 atoms, 2,508 k-points) to 1.8 min (36 atoms, 100 k-points, cell with vacuum) on 16 vCPUs (AMD EPYC), summing to 4.4 min.", "r²SCAN single point, 2 runs (3 atoms): 45 s (4,750 k-points) and 46 s (4,788 k-points) on 4 vCPUs (AMD EPYC).", "Together these used 2.7 vCPU-hours.", "These runs were for 4 cuts of its faces together."]}}